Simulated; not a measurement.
{"formula": "C6H14N8NiO2", "space_group": "P2_1/c", "property": "effective masses", "method": {"name": "r²SCAN+rVV10 without spin–orbit coupling or phonons, as the bare bands' conductivity masses, averaged over each edge's carriers at 300 K", "program": "The DFT code and BoltzTraP2 26.3.1"}, "notes": ["A carrier's mass is the harmonic mean over directions.", "The distance to the next band is the least at one k-point, among the states within 0.1 eV of the edge.", "Values are capped at 50 mₑ. A heavier mass is only rough, and the interpolation's noise can make it far too light.", "Coordinates of k are in the reciprocal axes of the conventional cell."], "caution": "Some of these results are doubtful; see the notes after them.", "structure": {"cell": {"a": 5.458, "b": 6.601, "c": 14.789, "beta": 97.27}, "sites": [["Ni", "2a", 0, 0, 0], ["C", "4e", 0.1912, 0.0503, 0.7929], ["C", "4e", 0.327, 0.1213, 0.3592], ["C", "4e", 0.4236, 0.5772, 0.6029], ["O", "4e", 0.1464, 0.1266, 0.5666], ["N", "4e", 0.1986, 0.1907, 0.0658], ["N", "4e", 0.2409, 0.672, 0.5534], ["N", "4e", 0.3679, 0.1619, 0.8563], ["N", "4e", 0.4026, 0.1312, 0.1134], ["H", "4e", 0.0059, 0.0984, 0.8037], ["H", "4e", 0.1323, 0.0939, 0.3643], ["H", "4e", 0.2196, 0.0836, 0.7224], ["H", "4e", 0.2109, 0.6114, 0.3056], ["H", "4e", 0.2443, 0.6753, 0.0464], ["H", "4e", 0.377, 0.0485, 0.2975], ["H", "4e", 0.4348, 0.0521, 0.4179]], "relaxed_in": "r²SCAN+rVV10", "starting_structure": "a measured one from the Crystallography Open Database"}, "values": {"electron_mass_mₑ": 2.0, "electron_masses_by_direction_mₑ": {"at 33° from the normal to the bc plane": 1.1, "along b": 3.5, "at 14° from [10−1]": 4.4}, "electron_density_of_states_mass_mₑ": 2.2, "effective_density_of_conduction_states_at_300_K_per_cm3": 8.1e+19, "conduction_bottom_at": "zone-boundary point k = (0.5, 0, 0)", "distance_to_the_next_conduction_band_eV": 0.01, "hole_mass_mₑ": 9.9, "hole_masses_by_direction_mₑ": {"at 2° from a": 3.5, "at 2° from the normal to the ab plane": "over 50", "along b": "over 50"}, "hole_density_of_states_mass_mₑ": 14, "effective_density_of_valence_states_at_300_K_per_cm3": 1.3e+21, "valence_top_at": "near k = (0, 0.25, 0)", "distance_to_the_next_valence_band_eV": 0.0}, "ground_state": {"method": "r²SCAN+rVV10", "program": "dft", "energy_above_hull_meV_per_atom": 271, "magnetic_order": "none"}, "notes_on_the_results": {"notes": ["Holes, whose edge lies at a point near k = (0, 0.25, 0): 3.45 mₑ at 2° from a, 120 at 2° from the normal to the ab plane and 270 along b, with a harmonic mean of 9.95. Their density-of-states mass, with all bands and valleys, is 14.1 mₑ. At the edge's own wavevector, the next band lies 0.01 eV lower. Among the states within 0.1 eV of the edge, that vertical distance falls to zero.", "The gap of these bands, 1.46 eV, is well under HSE06's with spin–orbit coupling, 2.88, so their edges may be other states than the real ones, or have other shapes.", "The remaining notes are on the crystal's structure and ground state.", "Its volume ends 5% smaller than in the measured structure from which it began. The calculation leaves out thermal and zero-point expansion.", "In our tests on crystals of molecules, so narrow a gap in r²SCAN+rVV10 was typically 40 to 50% narrower than HSE06's."], "on_the_method": {"known_error": "We have no test on crystals of molecules or on bands as narrow as its holes', whose masses depend strongly on the functional, and whose real carriers often hop as small polarons."}}, "run_times": {"this_property": ["r²SCAN+rVV10 single point with band energies, 7 runs (62 atoms, 24 k-points): from 14 s (bands at 38 k-points) to 2.0 min (bands at 320 k-points) on 16 vCPUs (Intel Xeon), summing to 5.5 min.", "BoltzTraP2, band interpolation and Boltzmann transport (62 atoms, 6 bands, 391 irreducible k-points): 12 s on 4 vCPUs (AMD EPYC).", "Together these used 89 vCPU-minutes."]}}